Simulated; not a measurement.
{"formula": "C15H9F9Sn", "space_group": "P-1", "property": "Mössbauer parameters", "of": {"nucleus": "119Sn"}, "method": {"name": "r²SCAN+rVV10", "program": "dft", "known_error": "In our tests its isomer shifts missed 27 measured ones by 0.12 mm/s on average, and its splittings were typically a quarter off, and too large for tin(II)."}, "notes": ["The parameters are for atoms at rest. Velocities are for the γ ray of 23.87 keV. The splitting has the sign of eQVzz, for the excited level's tabulated quadrupole moment Q of −132 mb (Stone, IAEA, INDC(NDS)-0833, 2021).", "The isomer shift is against CaSnO₃ or SnO₂, from the density at the nucleus by a straight line that is fitted to the measured shifts of 27 sites. How well it ranks similar crystals hasn't been tested.", "Spin–orbit coupling is left out, which can move the gradients at and beside Sn. In our tests it moved some heavy elements' by next to nothing, and Bi's in Bi₂Se₃ by over half.", "The remaining notes are on the crystal's structure and ground state.", "In a crystal of molecules, the gap in r²SCAN+rVV10 was typically 35 to 45% narrower than by G₀W₀ in our tests."], "structure": {"cell": {"a": 6.756, "b": 11.099, "c": 11.065, "alpha": 64.4, "beta": 81.54, "gamma": 78.43}, "sites": [["Sn", "2i", 0.1008, 0.2753, 0.3957], ["C", "2i", 0.0907, 0.4724, 0.234], ["C", "2i", 0.0998, 0.8177, 0.0222], ["C", "2i", 0.1798, 0.7551, 0.9373], ["C", "2i", 0.178, 0.8016, 0.5226], ["C", "2i", 0.2197, 0.8138, 0.1155], ["C", "2i", 0.2347, 0.2771, 0.563], ["C", "2i", 0.2773, 0.3905, 0.5696], ["C", "2i", 0.3252, 0.1359, 0.3436], ["C", "2i", 0.3024, 0.1544, 0.6652], ["C", "2i", 0.3782, 0.6895, 0.9458], ["C", "2i", 0.3844, 0.3828, 0.6711], ["C", "2i", 0.4151, 0.1433, 0.7653], ["C", "2i", 0.42, 0.7497, 0.1258], ["C", "2i", 0.4587, 0.2584, 0.7703], ["C", "2i", 0.4966, 0.6891, 0.0382], ["H", "2i", -0.0211, 0.5473, 0.2553], ["H", "2i", 0.0555, 0.4677, 0.1432], ["H", "2i", 0.1468, 0.893, 0.4312], ["H", "2i", 0.24, 0.5017, 0.2187], ["H", "2i", 0.237, 0.8262, 0.5942], ["H", "2i", 0.2883, 0.1292, 0.2542], ["H", "2i", 0.3372, 0.0361, 0.4265], ["H", "2i", 0.289, 0.728, 0.4986], ["H", "2i", 0.4706, 0.1711, 0.324], ["F", "2i", 0.0646, 0.756, 0.8492], ["F", "2i", 0.0927, 0.1229, 0.9839], ["F", "2i", 0.137, 0.8696, 0.2], ["F", "2i", 0.2128, 0.5151, 0.4765], ["F", "2i", 0.2563, 0.0395, 0.67], ["F", "2i", 0.3113, 0.3714, 0.9581], ["F", "2i", 0.4174, 0.4967, 0.6738], ["F", "2i", 0.4522, 0.6263, 0.8665], ["F", "2i", 0.4778, 0.0215, 0.8606]], "relaxed_in": "r²SCAN+rVV10", "starting_structure": "a measured one from the Crystallography Open Database"}, "values": {"sites": {"Sn": {"isomer_shift_mm_per_s": 1.24, "quadrupole_splitting_mm_per_s": -1.58, "Vzz_1e21_V_per_m2": 18.9, "asymmetry": 0.15, "Vzz_axis": "towards a neighbouring C"}}}, "ground_state": {"method": "r²SCAN+rVV10", "program": "dft", "energy_above_hull_meV_per_atom": 415, "magnetic_order": "none"}, "notes_on_the_results": {"notes": ["By Löwdin's projections, Sn's valence shell holds 1.04 s and 1.82 p electrons, of which the p orbital along the axis of Vzz holds 0.56 electrons, and the two across it 0.63 each on average. These counts move charge from anions to cations, so they compare only between sites with like neighbours, and to about 0.03 electron. In our tests an imbalance of under 0.2 electron followed the gradient poorly. In a few test crystals an s electron was worth about +3.6 mm/s of shift, and a p electron −0.4.", "The remaining notes are on the crystal's structure and ground state.", "Its volume ends 6% smaller than in the measured structure from which it began. The calculation leaves out thermal and zero-point expansion."]}, "run_times": {"this_property": ["r²SCAN+rVV10 single point with electric field gradients (68 atoms, 60 k-points): 51 s on 16 vCPUs (Intel Xeon).", "r²SCAN+rVV10 single point (68 atoms, 60 k-points): 51 s on 16 vCPUs (Intel Xeon).", "Together these used 27 vCPU-minutes."]}}